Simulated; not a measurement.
{"formula": "K3NpZr2Te6", "space_group": "P-1", "property": "relaxed structure and formation energy", "method": {"name": "r²SCAN+rVV10", "program": "dft", "known_error": "On compounds of Pa to Cm in our tests, with or without rVV10, it missed over 50 measured formation enthalpies by 0.07 to 0.08 eV per atom and 147 volumes by 2.2% on average. Its competing phases and elements may have used any of our builds."}, "notes": ["A learned potential took the relaxation's first steps, and DFT finished it. No distortion of lower symmetry was looked for, except any that an order of spins or orbitals brings, so the crystal may be unstable against one.", "In our tests the cohesive energies of 22 transition metals missed by 0.4 eV per atom on average, and a compound carries its elements' errors in proportion.", "In our tests the cohesive energies of Th to Cm missed by up to 1 eV per atom.", "The states at the Fermi level are averaged over about 0.1 eV.", "A label such as K1 counts that element's sites, in the structure's order.", "The formation energy is relative to bcc K, α-Np, ω-Zr (lower in r²SCAN+rVV10 than its usual form) and trigonal Te.", "Our list of phases has no other structure of this formula, so none was compared.", "A partly filled 5f shell has several states in r²SCAN, and a calculation can end in one that is up to 0.1 eV per atom above the lowest, with another gap and another ranking of the magnetic orders. In our tests, r²SCAN's volumes for metals with moments on uranium, plutonium or americium ran from 6% too small to 15% too large. An order of the 5f electrons can distort a crystal far more here than it really does: in our tests it strained a cubic one by 3.5%.", "The moments on neptunium are the spins alone, without the orbital moment, which opposes the spin and is usually as large or larger. The real moments on neptunium, and their order, may be quite different, and in many such metals they vanish.", "Neptunium has no stable isotope, so this crystal is radioactive.", "DFT can miss strong correlation in the 5f bands of neptunium, so the real states at the Fermi level may be quite different.", "r²SCAN+rVV10 can give a metal moments that are too large, or that the real one lacks, and can choose the wrong order."], "caution": "Some of these results are doubtful; see the notes after them.", "values": {"formation_energy_eV_per_atom": -1.241, "energy_above_hull_meV_per_atom": 24, "cohesive_energy_eV_per_atom": 4.13, "band_gap_eV": 0.0, "states_at_fermi_level_per_eV_per_atom": 0.3, "unenhanced_sommerfeld_coefficient_mJ_per_K2_per_mol_of_atoms": 0.7, "density_g_per_cm3": 5.46, "volume_Å3_per_atom": 32.98, "magnetic_order": "ferromagnetic", "kind_of_order_is_decided_in_this_method": false, "net_moment_μB_per_formula_unit": 5.97, "formation_energy_with_spin_orbit_eV_per_atom": -1.219, "band_gap_with_spin_orbit_eV": 0.0, "states_at_fermi_level_with_spin_orbit_per_eV_per_atom": 0.29, "dimensions_of_bonding": 3, "is_polar": false, "nearest_neighbours_Å": {"Zr–Te": 2.92, "Np–Te": 3.11, "K–Te": 3.39}, "neighbours": {"K1 and K2": "6 Te at 3.39 to 3.50 Å [KTe₆ octahedron, angles 74 to 107°]", "Np": "6 Te (2 at 3.11, 2 at 3.12 and 2 at 3.14 Å) [NpTe₆ octahedron]", "Zr": "6 Te at 2.92 to 3.06 Å [ZrTe₆ octahedron, angles 83 to 95°]", "Te1, Te2 and Te3": "2 Zr at 2.92 to 3.06 Å, 1 Np at 3.11 to 3.14 Å and 3 K at 3.39 to 3.50 Å"}, "shortest_distances_of_other_pairs_Å": {"Zr–Zr": 3.96}, "lowest_mixture_of_other_formulas": [{"formula": "K2ZrTe3", "space_group": "P2_1/m", "share_of_atoms": 0.5, "formation_energy_eV_per_atom": -1.216, "structure_is_from": "OQMD"}, {"formula": "KNpTe2", "space_group": "R-3m", "share_of_atoms": 0.333, "formation_energy_eV_per_atom": -1.435, "structure_is_from": "Alexandria"}, {"formula": "ZrTe", "space_group": "P-6m2", "share_of_atoms": 0.167, "formation_energy_eV_per_atom": -1.074, "structure_is_from": "the Materials Project"}], "energy_above_that_mixture_meV_per_atom": 24}, "structure": {"cell": {"a": 7.431, "b": 7.433, "c": 8.577, "alpha": 82.31, "beta": 72.76, "gamma": 61.02}, "sites": [["K", "1a", 0, 0, 0], ["K", "2i", 0.3473, 0.3175, 0.0016], ["Np", "1f", 0.5, 0, 0.5], ["Zr", "2i", 0.1568, 0.653, 0.4988], ["Te", "2i", 0.082, 0.3461, 0.7185], ["Te", "2i", 0.2167, 0, 0.2964], ["Te", "2i", 0.4289, 0.6499, 0.7065]], "relaxed_in": "r²SCAN+rVV10", "before_relaxation": {"source": "a calculated one from the Alexandria database", "space_group": "C2/m", "cell": {"a": 7.451, "b": 12.958, "c": 8.725, "beta": 106.7}, "sites": [["K", "2a", 0, 0, 0], ["K", "4g", 0, 0.3381, 0], ["Np", "2d", 0, 0.5, 0.5], ["Zr", "4h", 0, 0.169, 0.5], ["Te", "4i", 0.2205, 0, 0.704], ["Te", "8j", 0.2429, 0.3268, 0.7075]]}}, "notes_on_the_results": {"notes": ["The values with spin–orbit coupling rest on a further run, with no atom moved and the spins started along c. All the others leave it out. With Pa to Cm we haven't tested the coupling's effect on the formation energy against measurement, and it can differ much between functionals and between programs. The coupling's change in the states at the Fermi level is only rough, above all near a band's edge, since its tetrahedra aren't corrected for the bands' curvature.", "The hull is built from a list of measured and predicted phases of these elements, in the same method. Most of those were relaxed by a learned potential and then loosely by DFT, which in a few left the potential's cell as it was. Where a further search of such a phase's structure and magnetic order ended lower and lowers the hull, that result counts.", "The crystal's relaxation began in space group C2/m with 12 atoms in the primitive cell, and didn't keep that symmetry.", "Through its 6 Te, Np shares edges with 6 Zr. Through its 6 Te, Zr shares edges with 3 Np and 3 Zr. That count leaves out K.", "The magnetic order is undecided, since an order that lay near or below parallel spins in rougher runs has no final run on this structure."]}, "run_times": {"relaxation_and_ground_state": ["The learned potential PET-OMat, first guess at the structure, which DFT may not use (12 atoms): 9 s on 4 vCPUs (AMD EPYC).", "r²SCAN+rVV10 single point (12 atoms, 3×3×3 k-mesh, spin-polarised): 15 min on 4 vCPUs (Intel Xeon).", "r²SCAN+rVV10 single point, 20 runs (spin-polarised): from 21 s (12 atoms, 144 k-points, light settings) to 21 min (24 atoms, 120 k-points) on 16 vCPUs, summing to 57 min.", "r²SCAN+rVV10 relaxation, 3 runs (spin-polarised): from 6.9 min (24 atoms, 60 k-points, 6 steps) to 17 min (24 atoms, 60 k-points, 5 steps) on 16 vCPUs, summing to 33 min.", "r²SCAN+rVV10 single point with band energies, 3 runs (12 atoms, 252 k-points, spin-polarised): from 4.1 min (bands at 15 k-points) to 5.8 min (bands at 340 k-points) on 16 vCPUs (Intel Xeon), summing to 14 min.", "r²SCAN+rVV10 single point with density of states (12 atoms, 48 k-points, 384-point k-mesh for the density of states, spin-polarised): 1.9 min on 16 vCPUs (Intel Xeon).", "r²SCAN+rVV10+SOC single point with density of states (12 atoms, 48 k-points, 384-point k-mesh for the density of states): 29 min on 16 vCPUs (Intel Xeon).", "Together these used 37 vCPU-hours."]}}